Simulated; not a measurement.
{"material": "amorphous Si₀.₆Ge₀.₄O₂ on monolayer MoSe₂", "family": "amorphous insulators on monolayer channels", "design": {"channel": "MoSe2", "host": "Si", "guest": "Ge", "share": 0.4, "nitrogen": 0}, "what": "one periodic stack of amorphous Si₀.₆Ge₀.₄O₂ and monolayer MoSe₂, with two interfaces", "formula": "Mo12Ge18H8O94Se24Si27", "method": "A stack is periodic, with one perfect trigonal prismatic sheet of 12 formula units between the two faces of a film of the insulator. The film was melted and quenched alone by the learned potential PET-MAD, with every mass set to 25 u, and four hydrogens on each face, which extra anions balance (two H₂O in an oxide). Restraints kept it within 21 Å, the anions apart, and each hydrogen on an anion near its face. That potential, with D3's dispersion, laid the sheet on the film and set the stack's height. Then r²SCAN+rVV10 relaxed its atoms for up to about eight steps at Γ, and r²SCAN at one other k-point lined up the sheet and the film's middle by the potentials at their atoms. The insulator's edges are medians over 6 cells of the glass alone, which PET-MAD quenched and r²SCAN relaxed. They are from PBE0 with 1/ε∞ of exact exchange, in one snapshot of PET-MAD's zero-point and 300 K vibrations. The sheet is cut from the 2H crystal, as r²SCAN+rVV10 relaxes that. Its edges are the free sheet's in HSE06, each moved as spin–orbit coupling moves r²SCAN's. The code is our DFT code, but for the crystal, the spin–orbit shifts and the glass's ε∞, which are VASP's.", "check_against_measurements": {"summary": "This method failed its check, against 20 barriers for holes by photoemission on MoS₂ and WS₂ of one or more layers. A change of insulator was 1.31 eV off (root mean square), where 0.5 was allowed and predicting no change gives 1.28. The values were 1.0 eV off, and the worst, one each of TiO₂ and ZnO, 2.5 eV. Three changes of channel on silica were 0.95 eV off, against 0.57. Six conduction edges by internal photoemission were from 0.4 eV too low to 1.4 eV too high. These figures are from before hydrogen was tethered to the anions in the melt. The channel's gap, which the barrier for electrons subtracts, is unchecked, as are the density, the permittivity and the bonds.", "properties": {}}, "caveats": ["The barriers rest on the dipoles of the film's faces, which the potential and the assumed amount of hydrogen set, and the standard errors leave that out. The potential feels no long-range field, and nothing keeps a film unpolarised. So a stack's barriers are for the film's middle, between faces whose own can differ by 2 eV. An insulator that is grown on a sheet may meet it quite differently, and its screening of the sheet's gap isn't included.", "A stack has a gap if r²SCAN gives it over 0.3 eV at its one k-point. The others are averaged in, and the mean is unsound if they are the majority.", "By our own rule, a cell is partly crystallised if its cations' strongest Bragg peak is over half a perfect crystal's. Glassy ones have 0.15 to 0.4 of it, and some lie between.", "The hybrid's gaps of these glasses can miss those of real films by about 2 eV either way. Silica's is 9.9 eV against a measured 8.9 (Afanas'ev and Stesmans, 2000).", "The quick quench leaves defects in some films, such as molecules of water, or silicon with under four anions."], "this_stack": {"electron_barrier_ev": 3.314, "hole_barrier_ev": 3.429, "r2scan_gap_at_one_k_point_ev": 0.034}, "mean_of_all_stacks": {"electron_barrier_ev": 1.932, "hole_barrier_ev": 4.81, "percent_with_a_gap": 68.75}, "partly_crystallised": false, "strongest_bragg_peak_of_the_cations": 0.212, "closest_pair_across_without_hydrogen": {"atoms": "Se–O", "angstrom": 2.89}, "hydrogens_on_no_anion": 0, "oxygens_with_two_or_more_hydrogens": 0, "silicons_with_under_four_anions": 0, "quench_ps": 13.8, "structure_from_learned_potential": {"lattice_angstrom": [[11.46, 0.0, 0.0], [-5.73, 9.924, 0.0], [0.0, 0.0, 27.328]], "sites_fractional": [["Mo", 0.1472, 0.6653, 0.06], ["Se", 0.8142, 0.3317, 0.9996], ["Se", 0.8148, 0.3331, 0.1212], ["Mo", 0.3141, 0.999, 0.0606], ["Se", 0.9811, 0.666, 0.9992], ["Se", 0.9813, 0.6665, 0.1205], ["Mo", 0.1471, 0.1654, 0.0611], ["Se", 0.8144, 0.8322, 0.9991], ["Se", 0.8152, 0.8324, 0.1202], ["Mo", 0.3145, 0.4999, 0.0613], ["Se", 0.9815, 0.1664, 0.0002], ["Se", 0.9787, 0.1656, 0.1205], ["Mo", 0.4811, 0.8325, 0.0614], ["Se", 0.1486, 0.4984, 0.9998], ["Se", 0.1471, 0.5001, 0.1213], ["Mo", 0.4821, 0.3326, 0.0609], ["Se", 0.1486, 0.0009, 0.9997], ["Se", 0.1469, 0.9978, 0.1211], ["Mo", 0.6486, 0.6657, 0.0604], ["Se", 0.3138, 0.3329, 0.0019], ["Se", 0.3154, 0.3332, 0.1216], ["Mo", 0.8143, 0.9984, 0.0601], ["Se", 0.4811, 0.6667, 0.0008], ["Se", 0.4822, 0.6659, 0.1216], ["Mo", 0.6483, 0.1657, 0.0608], ["Se", 0.3159, 0.8333, 1.0], ["Se", 0.312, 0.831, 0.1208], ["Mo", 0.8153, 0.4991, 0.0603], ["Se", 0.4815, 0.1661, 0.0002], ["Se", 0.4813, 0.1653, 0.1214], ["Mo", 0.9815, 0.8326, 0.0598], ["Se", 0.6483, 0.4987, 0.0002], ["Se", 0.6492, 0.4997, 0.1211], ["Mo", 0.981, 0.3332, 0.0605], ["Se", 0.6467, 0.9986, 0.0005], ["Se", 0.6492, 0.9992, 0.1214], ["Ge", 0.1814, 0.602, 0.3077], ["Ge", 0.8549, 0.0725, 0.8567], ["O", 0.0141, 0.1084, 0.3134], ["O", 0.7092, 0.2741, 0.44], ["O", 0.2048, 0.91, 0.4986], ["O", 0.2564, 0.8469, 0.6989], ["O", 0.5669, 0.3422, 0.5074], ["O", 0.0043, 0.1237, 0.8934], ["O", 0.4138, 0.2577, 0.2706], ["O", 0.8481, 0.4478, 0.2919], ["Si", 0.9149, 0.5617, 0.3362], ["O", 0.1408, 0.9839, 0.8592], ["O", 0.0733, 0.6643, 0.3225], ["O", 0.8002, 0.8185, 0.7138], ["O", 0.1413, 0.6431, 0.5275], ["O", 0.3031, 0.0694, 0.6463], ["O", 0.2821, 0.4096, 0.409], ["O", 0.643, 0.8475, 0.7793], ["O", 0.0739, 0.4246, 0.3033], ["Si", 0.2637, 0.5845, 0.6309], ["O", 0.2186, 0.4624, 0.516], ["O", 0.261, 0.4519, 0.6107], ["O", 0.0239, 0.1501, 0.7152], ["Si", 0.6172, 0.1148, 0.4538], ["Si", 0.6287, 0.7158, 0.4433], ["O", 0.0695, 0.9795, 0.5736], ["O", 0.8873, 0.6465, 0.7331], ["O", 0.4429, 0.5587, 0.7544], ["O", 0.1001, 0.2331, 0.56], ["O", 0.9876, 0.8988, 0.361], ["O", 0.9105, 0.4816, 0.3853], ["O", 0.6935, 0.0844, 0.4967], ["Si", 0.5241, 0.4975, 0.7834], ["O", 0.4947, 0.1358, 0.3298], ["O", 0.2883, 0.2417, 0.898], ["Si", 0.0352, 0.0947, 0.7676], ["O", 0.4682, 0.497, 0.916], ["O", 0.7914, 0.8779, 0.8686], ["Si", 0.2346, 0.3743, 0.5595], ["O", 0.917, 0.0792, 0.6376], ["O", 0.1092, 0.6457, 0.7571], ["Ge", 0.3311, 0.5786, 0.4048], ["O", 0.1552, 0.2042, 0.8038], ["O", 0.6007, 0.2164, 0.6238], ["O", 0.7487, 0.6871, 0.2264], ["O", 0.991, 0.4227, 0.4742], ["O", 0.4749, 0.9532, 0.6435], ["O", 0.2007, 0.8264, 0.6005], ["O", 0.7751, 0.1939, 0.3301], ["Si", 0.8767, 0.7439, 0.6931], ["Si", 0.4698, 0.8762, 0.5936], ["O", 0.7107, 0.0432, 0.8921], ["O", 0.9003, 0.2676, 0.7362], ["O", 0.9046, 0.228, 0.2439], ["O", 0.893, 0.4731, 0.8006], ["O", 0.2473, 0.8917, 0.7926], ["O", 0.5625, 0.4033, 0.7513], ["O", 0.5094, 0.7135, 0.8637], ["Ge", 0.842, 0.3003, 0.7899], ["Si", 0.814, 0.5802, 0.6005], ["O", 0.3983, 0.2816, 0.3693], ["Si", 0.8902, 0.1576, 0.6892], ["Ge", 0.6051, 0.0768, 0.3433], ["Si", 0.249, 0.7865, 0.7527], ["O", 0.6468, 0.8232, 0.4837], ["Si", 0.4058, 0.2703, 0.516], ["O", 0.1177, 0.5735, 0.6202], ["O", 0.3088, 0.6242, 0.3465], ["O", 0.6579, 0.6208, 0.8091], ["O", 0.4896, 0.1531, 0.7186], ["O", 0.7289, 0.3624, 0.6998], ["O", 0.5518, 0.3287, 0.8929], ["O", 0.4623, 0.0671, 0.4676], ["Ge", 0.6773, 0.5124, 0.5023], ["Si", 0.3599, 0.0024, 0.5146], ["O", 0.9628, 0.6689, 0.5765], ["O", 0.8734, 0.0068, 0.5343], ["Ge", 0.6654, 0.7701, 0.8305], ["Ge", 0.9709, 0.1198, 0.2535], ["O", 0.5381, 0.9193, 0.3151], ["Ge", 0.1835, 0.9003, 0.6542], ["O", 0.3697, 0.7524, 0.7615], ["Si", 0.6109, 0.2939, 0.7406], ["Ge", 0.1455, 0.1403, 0.863], ["Si", 0.1125, 0.898, 0.809], ["O", 0.4249, 0.4009, 0.8259], ["O", 0.1281, 0.181, 0.2245], ["O", 0.3756, 0.7151, 0.6011], ["O", 0.287, 0.7062, 0.2599], ["O", 0.3674, 0.1311, 0.5428], ["O", 0.845, 0.2447, 0.6494], ["O", 0.6197, 0.9049, 0.5798], ["Si", 0.1058, 0.6741, 0.5813], ["O", 0.5614, 0.7752, 0.239], ["Si", 0.1443, 0.5343, 0.4911], ["Si", 0.2911, 0.274, 0.4106], ["O", 0.7476, 0.8102, 0.3175], ["Si", 0.093, 0.0538, 0.3479], ["O", 0.7624, 0.7647, 0.4097], ["O", 0.8474, 0.9647, 0.2296], ["O", 0.8819, 0.2413, 0.8419], ["Ge", 0.7244, 0.8107, 0.2547], ["O", 0.0698, 0.9697, 0.7662], ["O", 0.71, 0.5801, 0.5604], ["Si", 0.418, 0.6686, 0.7257], ["O", 0.5925, 0.5736, 0.4682], ["O", 0.7479, 0.0215, 0.7055], ["Si", 0.385, 0.1841, 0.3238], ["O", 0.5518, 0.7683, 0.6946], ["O", 0.4683, 0.958, 0.2194], ["O", 0.5028, 0.6847, 0.4086], ["O", 0.4214, 0.9273, 0.5464], ["Ge", 0.4659, 0.097, 0.6581], ["O", 0.1434, 0.1475, 0.3962], ["O", 0.6083, 0.0341, 0.4035], ["Ge", 0.9883, 0.0742, 0.5839], ["O", 0.8947, 0.0405, 0.7966], ["Si", 0.8326, 0.7791, 0.3576], ["Ge", 0.858, 0.4259, 0.4451], ["O", 0.9964, 0.741, 0.8169], ["O", 0.7901, 0.6469, 0.6481], ["O", 0.2266, 0.0619, 0.3229], ["O", 0.8265, 0.5438, 0.4733], ["Si", 0.9656, 0.6205, 0.7776], ["O", 0.6662, 0.252, 0.7883], ["O", 0.2342, 0.6158, 0.4436], ["O", 0.8104, 0.4398, 0.61], ["Ge", 0.0394, 0.8887, 0.515], ["Si", 0.6933, 0.8703, 0.7225], ["O", 0.8339, 0.6424, 0.3413], ["Si", 0.4353, 0.3671, 0.8821], ["O", 0.3671, 0.3623, 0.5487], ["O", 0.0215, 0.8549, 0.6705], ["Ge", 0.7071, 0.9557, 0.5253], ["O", 0.3287, 0.245, 0.4637], ["Ge", 0.8963, 0.3232, 0.2932], ["Ge", 0.4583, 0.8362, 0.2612], ["O", 0.294, 0.5912, 0.6881], ["Si", 0.7519, 0.3121, 0.6469], ["H", 0.4276, 0.0073, 0.2326], ["H", 0.1282, 0.2124, 0.1917], ["H", 0.714, 0.6072, 0.2463], ["H", 0.3334, 0.2468, 0.2548], ["H", 0.4441, 0.7161, 0.842], ["H", 0.6657, 0.9485, 0.9], ["H", 0.5782, 0.2886, 0.8673], ["H", 0.4743, 0.5741, 0.8976]]}, "structure_after_r2scan": {"lattice_angstrom": [[11.46, 0.0, 0.0], [-5.73, 9.924, 0.0], [0.0, 0.0, 27.328]], "sites_fractional": [["Mo", 0.1027, 0.6705, 0.0595], ["Se", 0.7683, 0.3389, 0.9985], ["Se", 0.7689, 0.3383, 0.1208], ["Mo", 0.2705, 0.007, 0.0595], ["Se", 0.9366, 0.6721, 0.9984], ["Se", 0.9377, 0.6743, 0.1206], ["Mo", 0.1018, 0.1695, 0.0592], ["Se", 0.768, 0.8382, 0.9976], ["Se", 0.7683, 0.8392, 0.1195], ["Mo", 0.2712, 0.5086, 0.0594], ["Se", 0.937, 0.1736, 0.9978], ["Se", 0.9357, 0.1719, 0.1198], ["Mo", 0.4337, 0.8391, 0.0602], ["Se", 0.1023, 0.5046, 0.9984], ["Se", 0.1023, 0.5045, 0.1204], ["Mo", 0.4351, 0.3389, 0.0591], ["Se", 0.1028, 0.0047, 0.998], ["Se", 0.1015, 0.0036, 0.1201], ["Mo", 0.6025, 0.6702, 0.0595], ["Se", 0.2674, 0.3394, 0.999], ["Se", 0.2695, 0.3399, 0.1194], ["Mo", 0.7714, 0.0075, 0.0584], ["Se", 0.4373, 0.6743, 0.9988], ["Se", 0.4368, 0.6731, 0.1208], ["Mo", 0.6029, 0.1702, 0.0596], ["Se", 0.2687, 0.8389, 0.9986], ["Se", 0.2677, 0.839, 0.1207], ["Mo", 0.7721, 0.5074, 0.0603], ["Se", 0.4369, 0.1721, 0.9985], ["Se", 0.4368, 0.1728, 0.1204], ["Mo", 0.9339, 0.8385, 0.059], ["Se", 0.6055, 0.5057, 0.9993], ["Se", 0.6024, 0.5044, 0.1207], ["Mo", 0.934, 0.3383, 0.0594], ["Se", 0.601, 0.004, 0.9986], ["Se", 0.6048, 0.005, 0.1201], ["Ge", 0.187, 0.5967, 0.3089], ["Ge", 0.8728, 0.0653, 0.8589], ["O", 0.018, 0.1116, 0.3115], ["O", 0.7185, 0.2732, 0.4386], ["O", 0.2174, 0.9095, 0.4994], ["O", 0.2662, 0.8359, 0.6988], ["O", 0.5717, 0.3415, 0.5026], ["O", 0.0228, 0.1178, 0.8949], ["O", 0.4337, 0.2683, 0.2736], ["O", 0.8548, 0.4492, 0.292], ["Si", 0.9228, 0.5624, 0.3364], ["O", 0.1604, 0.9791, 0.8596], ["O", 0.082, 0.6628, 0.3231], ["O", 0.815, 0.8121, 0.715], ["O", 0.1523, 0.6421, 0.5275], ["O", 0.3144, 0.0647, 0.6481], ["O", 0.2937, 0.4085, 0.4109], ["O", 0.6588, 0.8465, 0.7792], ["O", 0.0775, 0.4198, 0.3043], ["Si", 0.2764, 0.5836, 0.6306], ["O", 0.2295, 0.4625, 0.5146], ["O", 0.27, 0.45, 0.6096], ["O", 0.0382, 0.1465, 0.7178], ["Si", 0.6281, 0.115, 0.4538], ["Si", 0.64, 0.7201, 0.4433], ["O", 0.0853, 0.9809, 0.573], ["O", 0.9055, 0.6426, 0.7343], ["O", 0.4609, 0.5547, 0.7536], ["O", 0.1111, 0.2332, 0.5575], ["O", 0.9935, 0.9011, 0.3578], ["O", 0.9184, 0.4813, 0.3852], ["O", 0.708, 0.0909, 0.4975], ["Si", 0.5399, 0.494, 0.7844], ["O", 0.4935, 0.1241, 0.3301], ["O", 0.306, 0.2358, 0.8991], ["Si", 0.0528, 0.0868, 0.7693], ["O", 0.4481, 0.4975, 0.9152], ["O", 0.8018, 0.8732, 0.8697], ["Si", 0.2461, 0.3752, 0.5579], ["O", 0.945, 0.085, 0.6385], ["O", 0.1259, 0.6379, 0.759], ["Ge", 0.3404, 0.5766, 0.4053], ["O", 0.1726, 0.1976, 0.805], ["O", 0.613, 0.2135, 0.6242], ["O", 0.758, 0.6917, 0.2234], ["O", 0.9995, 0.4221, 0.4741], ["O", 0.4874, 0.9503, 0.6445], ["O", 0.2124, 0.825, 0.6002], ["O", 0.7785, 0.1936, 0.3309], ["Si", 0.891, 0.737, 0.6939], ["Si", 0.4827, 0.8752, 0.594], ["O", 0.7403, 0.0507, 0.898], ["O", 0.9218, 0.2681, 0.7354], ["O", 0.9041, 0.2293, 0.2435], ["O", 0.9079, 0.4671, 0.8016], ["O", 0.2651, 0.8856, 0.7927], ["O", 0.5815, 0.3995, 0.7541], ["O", 0.5202, 0.7159, 0.862], ["Ge", 0.8583, 0.296, 0.7897], ["Si", 0.8257, 0.5729, 0.6013], ["O", 0.4052, 0.2747, 0.3721], ["Si", 0.9065, 0.1527, 0.6892], ["Ge", 0.6098, 0.0722, 0.3436], ["Si", 0.2646, 0.7791, 0.7528], ["O", 0.6586, 0.8335, 0.4812], ["Si", 0.4127, 0.2675, 0.5151], ["O", 0.1304, 0.5739, 0.6211], ["O", 0.316, 0.6162, 0.3464], ["O", 0.6719, 0.6186, 0.8107], ["O", 0.5031, 0.1499, 0.7192], ["O", 0.7444, 0.3576, 0.7005], ["O", 0.573, 0.3607, 0.9001], ["O", 0.4736, 0.0667, 0.4684], ["Ge", 0.686, 0.5114, 0.5027], ["Si", 0.3726, 0.0031, 0.5156], ["O", 0.9731, 0.6659, 0.577], ["O", 0.8837, 0.0051, 0.5353], ["Ge", 0.6766, 0.7675, 0.8305], ["Ge", 0.9707, 0.121, 0.252], ["O", 0.5484, 0.9166, 0.3144], ["Ge", 0.1962, 0.8944, 0.655], ["O", 0.3868, 0.7472, 0.7613], ["Si", 0.6264, 0.2887, 0.7414], ["Ge", 0.1636, 0.1342, 0.8643], ["Si", 0.1312, 0.8923, 0.8096], ["O", 0.438, 0.3987, 0.8266], ["O", 0.1233, 0.1809, 0.2203], ["O", 0.3885, 0.714, 0.6009], ["O", 0.2915, 0.6988, 0.2606], ["O", 0.3807, 0.1321, 0.5438], ["O", 0.8565, 0.2375, 0.6506], ["O", 0.6327, 0.9047, 0.5796], ["Si", 0.117, 0.6722, 0.5814], ["O", 0.5641, 0.7709, 0.2376], ["Si", 0.1531, 0.5334, 0.4904], ["Si", 0.2951, 0.2689, 0.4115], ["O", 0.7497, 0.8054, 0.3163], ["Si", 0.0976, 0.0569, 0.3455], ["O", 0.7714, 0.7665, 0.4089], ["O", 0.847, 0.9653, 0.229], ["O", 0.9016, 0.2335, 0.8397], ["Ge", 0.7278, 0.8092, 0.2536], ["O", 0.0875, 0.9629, 0.7665], ["O", 0.7165, 0.5672, 0.5625], ["Si", 0.4342, 0.6638, 0.725], ["O", 0.6072, 0.5834, 0.4716], ["O", 0.7661, 0.0172, 0.7056], ["Si", 0.3924, 0.1834, 0.3247], ["O", 0.5682, 0.7644, 0.6941], ["O", 0.4644, 0.9497, 0.22], ["O", 0.5116, 0.6832, 0.4092], ["O", 0.4341, 0.9278, 0.5473], ["Ge", 0.4781, 0.0942, 0.6587], ["O", 0.1471, 0.1483, 0.3945], ["O", 0.6163, 0.031, 0.404], ["Ge", 0.0048, 0.0755, 0.5823], ["O", 0.9125, 0.0318, 0.7985], ["Si", 0.8392, 0.7797, 0.3563], ["Ge", 0.8663, 0.4252, 0.4448], ["O", 0.0147, 0.7356, 0.8184], ["O", 0.8025, 0.6373, 0.6498], ["O", 0.2321, 0.0684, 0.32], ["O", 0.8348, 0.5421, 0.4738], ["Si", 0.9828, 0.6155, 0.7787], ["O", 0.6833, 0.2419, 0.7874], ["O", 0.2414, 0.6143, 0.4427], ["O", 0.8265, 0.4344, 0.6103], ["Ge", 0.0533, 0.8879, 0.5149], ["Si", 0.7088, 0.8651, 0.7225], ["O", 0.8428, 0.6439, 0.341], ["Si", 0.4428, 0.3742, 0.8841], ["O", 0.3789, 0.3635, 0.5478], ["O", 0.0339, 0.8498, 0.6705], ["Ge", 0.719, 0.9596, 0.5249], ["O", 0.3245, 0.2325, 0.4651], ["Ge", 0.8998, 0.3228, 0.2941], ["Ge", 0.4617, 0.8309, 0.2616], ["O", 0.3095, 0.5873, 0.6877], ["Si", 0.7643, 0.3071, 0.6472], ["H", 0.4131, 0.9893, 0.2324], ["H", 0.1298, 0.2361, 0.1926], ["H", 0.7256, 0.6094, 0.2419], ["H", 0.3593, 0.2674, 0.2568], ["H", 0.4576, 0.7212, 0.8395], ["H", 0.6865, 0.9559, 0.9055], ["H", 0.5966, 0.3067, 0.8799], ["H", 0.468, 0.5787, 0.896]]}, "definitions": "The barrier for holes is the channel's valence edge less the insulator's, and that for electrons is the insulator's conduction edge less the channel's. By our own rule, the glass's valence edge passes over one filled level for every 20 anions, which in oxides usually puts it 0.2 to 0.7 eV under the highest, and with nitrogen can put it further. Its conduction edge passes over up to as many empty levels that are spread over fewer than ten atoms.", "run_times": ["r²SCAN and HSE06 on the channel in our DFT code, 2 runs (3 to 12 atoms): 10 to 58 s each on 16 vCPUs (AMD EPYC).", "melt, quench and vibrations of the glass with PET-MAD, 6 runs (114 atoms): 1,279 to 2,424 s each on 4 vCPUs (AMD EPYC, Intel Xeon).", "r²SCAN relaxation of the glass in our DFT code, 6 runs (114 atoms): 92 to 279 s each on 16 vCPUs (AMD EPYC, Intel Xeon).", "levels of the glass in our DFT code, once with HSE06 and twice with dielectric-dependent PBE0, 6 runs (114 atoms): 265 to 495 s each on 16 vCPUs (AMD EPYC, Intel Xeon).", "melt and quench of the film with PET-MAD, 16 runs (147 atoms): 1,094 to 2,030 s each on 4 vCPUs (AMD EPYC, Intel Xeon).", "relaxation of the sheet on the film with PET-MAD and D3, 16 runs (183 atoms): 310 to 762 s each on 4 vCPUs (AMD EPYC, Intel Xeon).", "r²SCAN+rVV10 relaxation of the stack in our DFT code, 16 runs (183 atoms): 74 to 275 s each on 16 vCPUs (AMD EPYC)."]}